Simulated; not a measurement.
{"formula": "V(PO4)F", "space_group": "P-1", "property": "band gap", "method": {"name": "HSE06, without phonons or spin–orbit coupling", "program": "dft", "known_error": "In our tests on seven magnetic oxides of Ti or V, HSE06's gap was 0.9 to 2.2 eV wider than the measured one."}, "notes": ["The least direct gap is taken within one spin.", "HSE06's band edges were sought on its k-mesh, at points where the ground state's bands lie at or near their edges, and where its own levels pointed to a narrower gap. So a place that symmetry doesn't fix is usually taken from those bands, and is only rough.", "HSE06 can hold up moments and open a false gap in a compound that is really a metal, as many with one d electron or a mixed valence are.", "Coordinates of k are in the reciprocal axes of the conventional cell.", "The remaining notes are on the crystal's structure and ground state.", "r²SCAN+U can choose the wrong magnetic order, or give one to a crystal that really has none.", "A U can give moments to a compound with one d electron that really has none, as it does the metal SrVO₃, and VO₂, whose ions really pair."], "caution": "The crystal's structure or ground state is in some doubt; see the notes after the results.", "structure": {"cell": {"a": 4.774, "b": 4.93, "c": 7.575, "alpha": 106.74, "beta": 91.8, "gamma": 113.82}, "sites": [["V", "1a", 0, 0, 0], ["V", "1b", 0, 0, 0.5], ["P", "2i", 0.3925, 0.7442, 0.196], ["O", "2i", 0.2409, 0.0863, 0.7707], ["O", "2i", 0.2524, 0.7943, 0.0315], ["O", "2i", 0.2762, 0.859, 0.3699], ["O", "2i", 0.2997, 0.3865, 0.1469], ["F", "2i", 0.2264, 0.3877, 0.519]], "relaxed_in": "r²SCAN+U (U = 1 eV on V)", "starting_structure": "a calculated one from the Alexandria database"}, "values": {"band_gap_eV": 2.45, "gap_type": "indirect, but nearly direct", "valence_top_at": "near k = (−0.57, 0.22, 0.16)", "conduction_bottom_at": "zone-boundary point k = (0.5, −0.5, 0)", "least_direct_gap_eV": 2.47, "least_direct_gap_at": "zone-boundary point k = (0.5, −0.5, 0)", "sizes_of_the_largest_moments_within_atomic_spheres_μB": {"V": 0.81}}, "ground_state": {"method": "r²SCAN+U", "program": "dft", "energy_above_hull_meV_per_atom": 86, "band_gap_eV": 0.95, "magnetic_order": "ferromagnetic", "kind_of_order_is_decided_in_this_method": false}, "notes_on_the_results": {"notes": ["Both edges belong to the majority spin.", "The remaining notes are on the crystal's structure and ground state.", "The crystal lies 86 meV per atom above another structure of this formula, one from the Materials Project in space group C2/c.", "The magnetic order is undecided, since the lowest states are too close to rank with confidence.", "The gap depends on the order: in r²SCAN+U and on the same k-points, another state, with opposed spins and no net moment, has a gap that is 0.19 eV wider."]}, "run_times": {"this_property": ["HSE06 single point with band energies (14 atoms, 60 k-points, bands at 7 k-points, spin-polarised): 61 s on 16 vCPUs (Intel Xeon)."]}}